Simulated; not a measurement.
{"material": "amorphous SiO₂/largely crystalline HfO₂ with an oxide layer of 75% Y and 25% Rb", "family": "dipole layers between amorphous silica and largely crystalline hafnia", "design": {"dopant": "Y", "codopant": "Rb", "share": 25}, "added_cations_1e14_per_cm2": {"Rb": 1.81, "Y": 5.44}, "method": "Learned potentials made this structure. NEP89 quenched the two films, and PET-MAD relaxed them, and then, with every mass set to 25 u, melted the middle of the stack at 5000 K, held it at 3200 K for 4.5 ps, cooled it to 1400 K in 9 ps and then to 100 K, and relaxed it. r²SCAN at 500 eV (PAW, Γ point, dipole correction) then relaxed it for up to 12 steps, towards 0.12 eV/Å. Atoms tagged 0 stayed where the potentials put them, and those tagged 2 moved as one body. The undoped stacks' and crystalline oxides' values were calculated beforehand in the DFT code, with the same PAW files. A threshold shift is the vacuum step of a blank, which is the same stack with a layer of HfO₂, less this stack's.", "check_against_measurements": "This method missed its check: for six elements, differences between mean shifts were 0.32 V off, where 0.25 was allowed and predicting no change gives 0.44. That supports a large change's direction, and not its size. The other quantities are unchecked. No measured shift was compared for Rb. Measured with Y alone, in other stacks: −0.14 V for 0.1 nm of its oxide, and −0.22 V for 0.7 nm (Zheng et al., IEEE Transactions on Electron Devices, 2022).", "limits": "There is no silicon channel, gate metal or fixed charge, and the layer was put at the interface by hand. The potentials have no explicit long-range electrostatics. PET-MAD's energies favour large dipoles more than r²SCAN's do, so it probably exaggerates differences between layers. The slab's free faces can set its gap. The melt's height is fixed by an assumed volume for each oxide, which the added thickness mostly repeats.", "note": "This is one small glass. Its step scatters from glass to glass by 0.6 to 1.2 V, depending on the layer, so only the mean of many is a prediction. A state's shares are as the DFT code divides it among the atoms, and another division would give other shares.", "zero_of_the_shifts": "The blank only adds HfO₂ to HfO₂, which should shift nothing, yet its vacuum step lies 0.26 ± 0.05 V from that of the stack with no layer, for an unknown cause. So the zero of these shifts is unsure by about that much, and those from the blank were mostly more negative than the measured ones.", "threshold_shift_of_all_cells_V": {"mean": -1.014, "standard_error": 0.09, "cells": 125, "mean_from_the_stack_with_no_layer": -0.749}, "r2SCAN": {"vacuum_step_hafnia_less_silica_eV": -1.221, "slab_gap_eV": 4.22, "highest_filled_state_shares": {"O": 0.95, "Si": 0.0, "Hf": 0.03, "Rb": 0.0, "Y": 0.02}, "lowest_empty_state_shares": {"O": 0.41, "Si": 0.0, "Hf": 0.58, "Rb": 0.0, "Y": 0.01}, "threshold_shift_V": -0.338, "largest_force_left_eV_per_angstrom": 0.087, "dopants": {"Rb": {"effective_coordination_number": 5.11, "oxygen_bond_angstrom": 2.899, "share_of_its_oxygens_on_Si": 0.64, "share_of_its_oxygens_on_Hf": 0.36}, "Y": {"effective_coordination_number": 5.36, "oxygen_bond_angstrom": 2.251, "share_of_its_oxygens_on_Si": 0.36, "share_of_its_oxygens_on_Hf": 0.75}}, "Si_O_Si_bridges": 42, "oxygens_on_one_Si": 12, "O_O_bonds": 0}, "structure_from_the_learned_potentials": {"cell_angstrom": [10.5, 10.5, 29.0], "elements": "O O Si O O O O Si Si O O Si O O O Si O O Si Si Si O O Si O O O Si O O Si Si O O O O O Si Si O O O Si Si O O Si O O Si O O O O O O O O O Si O Si Si O O O O Si Si O O Si O Hf O Hf O Hf Hf O O Hf Hf O O O O Hf O O O O O O O Hf O Hf O Hf O Hf O O Hf O O Hf O O O Hf O Hf O O O O O Hf O O O Hf O O O O Hf Hf O Hf Hf Hf O O O Hf O O O O O Hf O Rb Y O O Y Y O O Y O O Rb Y Y O O O", "tags": "011101000101001110010010000011001100010010101110111010100001101011110111112211121121222211222112111112122111222222221111121112121221121222211222111111111111111111", "positions_angstrom": [[2.293, 9.936, 7.026], [7.887, 0.75, 9.803], [5.633, 9.028, 11.113], [2.776, 5.474, 10.506], [10.026, 10.475, 7.232], [9.636, 8.674, 10.826], [7.614, 9.796, 5.923], [3.198, 8.731, 6.432], [0.568, 2.601, 8.5], [3.596, 1.051, 12.175], [9.346, 1.275, 5.135], [4.373, 0.045, 13.257], [1.461, 1.271, 8.507], [9.196, 4.045, 5.266], [5.266, 3.088, 12.04], [6.34, 6.497, 9.626], [7.165, 8.905, 11.642], [6.15, 9.936, 8.078], [1.002, 10.329, 7.926], [6.501, 4.082, 11.536], [3.392, 6.002, 7.308], [3.493, 7.612, 7.585], [7.002, 4.508, 13.017], [0.441, 7.893, 5.632], [5.853, 1.203, 6.117], [0.282, 7.858, 7.273], [1.754, 5.787, 7.375], [6.083, 5.442, 6.574], [7.849, 6.878, 10.118], [5.454, 10.491, 10.4], [0.398, 6.431, 8.084], [9.341, 2.633, 6.055], [5.906, 5.218, 10.55], [3.719, 2.875, 10.037], [2.081, 8.043, 5.36], [0.166, 2.857, 6.958], [4.703, 9.292, 5.95], [2.966, 4.214, 9.508], [6.062, 10.117, 6.462], [10.09, 9.16, 5.051], [6.835, 7.136, 15.431], [6.029, 2.026, 8.578], [1.385, 6.145, 11.063], [9.2, 10.286, 5.826], [1.032, 9.401, 9.262], [1.476, 3.775, 9.08], [0.719, 9.016, 10.799], [9.614, 5.577, 7.488], [9.189, 1.63, 12.001], [3.78, 2.562, 11.622], [9.886, 2.443, 9.612], [6.267, 6.156, 8.017], [8.706, 7.143, 12.749], [4.55, 5.86, 6.107], [1.023, 10.173, 11.85], [10.116, 6.56, 5.12], [7.469, 5.895, 5.801], [5.995, 3.833, 6.578], [8.076, 2.392, 7.035], [6.389, 0.572, 9.222], [4.681, 9.157, 12.415], [9.087, 5.544, 5.911], [8.619, 1.998, 10.559], [3.85, 4.76, 8.278], [1.606, 7.744, 11.338], [0.937, 5.374, 12.395], [5.391, 7.762, 10.104], [8.379, 7.836, 11.344], [6.465, 2.39, 7.06], [7.587, 3.249, 10.694], [0.415, 6.297, 9.684], [8.641, 3.676, 16.549], [6.491, 4.646, 20.28], [6.135, 3.289, 17.834], [4.593, 0.556, 21.94], [8.085, 1.818, 23.519], [1.6, 3.869, 16.224], [1.162, 3.693, 19.656], [0.832, 2.09, 16.336], [6.331, 2.969, 23.948], [1.801, 6.06, 14.975], [0.71, 5.798, 16.551], [9.831, 4.404, 22.416], [0.988, 2.34, 14.272], [4.592, 5.806, 21.934], [9.838, 0.528, 23.893], [1.081, 0.561, 21.935], [4.587, 7.066, 23.516], [0.527, 2.286, 18.436], [3.861, 3.916, 14.386], [9.84, 8.219, 23.946], [8.088, 8.534, 22.133], [4.589, 8.533, 22.127], [4.512, 3.416, 19.008], [3.468, 7.054, 19.184], [4.585, 1.818, 23.519], [8.2, 3.956, 18.11], [4.648, 5.475, 19.666], [9.739, 10.115, 20.165], [2.018, 4.249, 14.064], [6.283, 9.739, 20.328], [1.082, 1.819, 23.518], [3.448, 10.211, 14.516], [1.082, 3.285, 22.126], [1.084, 7.069, 23.513], [4.156, 0.279, 18.806], [2.797, 4.754, 20.381], [8.293, 5.552, 19.722], [6.341, 0.528, 23.89], [4.584, 3.28, 22.124], [2.834, 5.776, 23.878], [9.837, 9.656, 22.419], [8.08, 5.812, 21.936], [2.833, 4.399, 22.414], [8.082, 3.284, 22.128], [1.076, 5.809, 21.933], [10.175, 7.504, 16.483], [5.315, 2.056, 16.519], [5.016, 8.728, 17.426], [6.256, 7.091, 17.287], [2.814, 9.308, 20.39], [2.835, 8.216, 23.944], [2.522, 2.068, 20.171], [4.449, 1.717, 20.072], [6.608, 1.831, 19.256], [6.335, 5.776, 23.892], [5.944, 7.163, 19.507], [6.335, 8.218, 23.949], [4.604, 8.751, 19.442], [6.34, 9.651, 22.422], [8.093, 0.561, 21.937], [9.511, 8.266, 18.236], [7.854, 0.256, 19.686], [6.333, 4.403, 22.418], [5.452, 5.296, 17.661], [9.832, 2.97, 23.946], [2.835, 0.527, 23.886], [8.086, 7.066, 23.52], [2.834, 2.968, 23.944], [0.926, 8.703, 18.554], [8.126, 9.712, 18.031], [1.087, 8.536, 22.122], [9.831, 5.777, 23.888], [2.838, 9.652, 22.419], [9.65, 7.098, 19.909], [8.053, 9.944, 14.19], [1.462, 7.175, 20.035], [1.075, 5.395, 18.496], [2.442, 3.262, 12.183], [1.367, 0.246, 19.31], [8.089, 5.889, 14.334], [9.294, 2.233, 16.296], [9.832, 4.321, 20.324], [0.818, 1.7, 12.224], [9.53, 4.857, 15.841], [7.181, 3.85, 15.834], [1.37, 8.508, 14.12], [5.7, 2.952, 14.408], [4.115, 0.185, 16.538], [8.08, 6.681, 18.009], [1.987, 0.597, 16.947], [5.681, 0.819, 13.823]]}, "structure_after_r2SCAN": {"cell_angstrom": [10.5, 10.5, 29.0], "elements": "O O Si O O O O Si Si O O Si O O O Si O O Si Si Si O O Si O O O Si O O Si Si O O O O O Si Si O O O Si Si O O Si O O Si O O O O O O O O O Si O Si Si O O O O Si Si O O Si O Hf O Hf O Hf Hf O O Hf Hf O O O O Hf O O O O O O O Hf O Hf O Hf O Hf O O Hf O O Hf O O O Hf O Hf O O O O O Hf O O O Hf O O O O Hf Hf O Hf Hf Hf O O O Hf O O O O O Hf O Rb Y O O Y Y O O Y O O Rb Y Y O O O", "tags": "011101000101001110010010000011001100010010101110111010100001101011110111112211121121222211222112111112122111222222221111121112121221121222211222111111111111111111", "positions_angstrom": [[2.293, 9.936, 7.026], [7.872, 0.755, 9.802], [5.585, 9.042, 11.092], [2.759, 5.538, 10.462], [10.026, 10.475, 7.232], [9.584, 8.717, 10.717], [7.614, 9.796, 5.923], [3.198, 8.731, 6.432], [0.568, 2.601, 8.5], [3.538, 1.035, 12.062], [9.346, 1.275, 5.135], [4.183, 0.023, 13.21], [1.461, 1.271, 8.507], [9.196, 4.045, 5.266], [5.294, 3.01, 11.939], [6.295, 6.51, 9.615], [7.122, 8.929, 11.605], [6.15, 9.936, 8.078], [1.002, 10.329, 7.926], [6.472, 4.085, 11.436], [3.392, 6.002, 7.308], [3.493, 7.612, 7.585], [6.955, 4.562, 12.896], [0.441, 7.893, 5.632], [5.853, 1.203, 6.117], [0.282, 7.858, 7.273], [1.754, 5.787, 7.375], [6.083, 5.442, 6.574], [7.798, 6.879, 10.117], [5.422, 10.506, 10.384], [0.398, 6.431, 8.084], [9.341, 2.633, 6.055], [5.819, 5.212, 10.485], [3.697, 2.882, 9.973], [2.081, 8.043, 5.36], [0.166, 2.857, 6.958], [4.703, 9.292, 5.95], [2.944, 4.242, 9.504], [6.062, 10.117, 6.462], [10.09, 9.16, 5.051], [6.67, 7.39, 15.205], [6.029, 2.026, 8.578], [1.361, 6.195, 11.029], [9.2, 10.286, 5.826], [1.052, 9.382, 9.233], [1.45, 3.79, 9.091], [0.666, 9.065, 10.761], [9.614, 5.577, 7.488], [9.106, 1.702, 12.001], [3.775, 2.546, 11.545], [9.906, 2.42, 9.634], [6.267, 6.156, 8.017], [8.726, 7.219, 12.694], [4.55, 5.86, 6.107], [0.921, 10.275, 11.763], [10.116, 6.56, 5.12], [7.469, 5.895, 5.801], [5.995, 3.833, 6.578], [8.076, 2.392, 7.035], [6.375, 0.574, 9.218], [4.637, 9.164, 12.395], [9.087, 5.544, 5.911], [8.584, 2.026, 10.533], [3.85, 4.76, 8.278], [1.53, 7.792, 11.34], [0.902, 5.364, 12.315], [5.344, 7.771, 10.089], [8.35, 7.881, 11.291], [6.465, 2.39, 7.06], [7.579, 3.302, 10.572], [0.381, 6.314, 9.676], [8.504, 3.878, 16.381], [6.309, 4.94, 20.019], [5.98, 3.592, 17.657], [4.415, 0.872, 21.688], [7.907, 2.133, 23.267], [1.514, 4.072, 16.07], [0.987, 3.975, 19.439], [0.662, 2.326, 16.162], [6.153, 3.284, 23.696], [1.758, 6.248, 14.805], [0.609, 6.006, 16.333], [9.653, 4.719, 22.165], [0.907, 2.524, 14.128], [4.414, 6.121, 21.682], [9.66, 0.843, 23.641], [0.904, 0.877, 21.684], [4.409, 7.381, 23.264], [0.321, 2.564, 18.237], [3.87, 4.116, 14.262], [9.663, 8.534, 23.694], [7.91, 8.849, 21.881], [4.412, 8.848, 21.876], [4.328, 3.712, 18.785], [3.286, 7.355, 18.908], [4.408, 2.133, 23.267], [8.064, 4.201, 17.928], [4.45, 5.772, 19.415], [9.564, 10.42, 19.936], [2.008, 4.406, 13.954], [6.117, 10.038, 20.071], [0.905, 2.134, 23.266], [3.15, 10.185, 14.374], [0.904, 3.601, 21.874], [0.906, 7.384, 23.261], [3.972, 0.567, 18.555], [2.621, 5.053, 20.141], [8.115, 5.835, 19.483], [6.164, 0.843, 23.639], [4.407, 3.595, 21.872], [2.656, 6.092, 23.626], [9.66, 9.971, 22.168], [7.903, 6.127, 21.684], [2.656, 4.714, 22.162], [7.904, 3.6, 21.876], [0.899, 6.124, 21.681], [9.997, 7.675, 16.248], [5.196, 2.307, 16.387], [4.853, 9.022, 17.186], [6.052, 7.368, 17.046], [2.624, 9.593, 20.138], [2.657, 8.531, 23.692], [2.35, 2.353, 19.935], [4.27, 2.003, 19.822], [6.428, 2.117, 19.059], [6.158, 6.092, 23.64], [5.754, 7.463, 19.269], [6.157, 8.533, 23.698], [4.423, 9.053, 19.192], [6.163, 9.967, 22.17], [7.915, 0.876, 21.685], [9.321, 8.5, 17.969], [7.687, 0.544, 19.433], [6.156, 4.718, 22.166], [5.26, 5.583, 17.421], [9.655, 3.285, 23.694], [2.657, 0.842, 23.634], [7.909, 7.381, 23.268], [2.656, 3.283, 23.692], [0.718, 8.99, 18.29], [7.949, 9.97, 17.782], [0.909, 8.851, 21.87], [9.654, 6.093, 23.636], [2.66, 9.967, 22.167], [9.476, 7.378, 19.65], [7.826, 9.989, 14.226], [1.287, 7.488, 19.786], [0.918, 5.668, 18.281], [2.482, 3.304, 12.122], [1.185, 0.528, 19.073], [7.92, 6.025, 14.231], [9.103, 2.414, 16.106], [9.66, 4.62, 20.088], [0.752, 1.823, 12.105], [9.433, 5.018, 15.669], [7.051, 4.109, 15.667], [0.997, 8.679, 14.05], [5.636, 3.048, 14.296], [3.974, 0.433, 16.278], [7.874, 6.932, 17.762], [1.824, 0.862, 16.745], [5.391, 0.827, 13.967]]}, "run_times": ["melt and quench of 2 cells with the learned potential PET-MAD, 64 runs (162 atoms): 2,376 to 4,956 s each on 4 vCPUs (AMD EPYC, Intel Xeon).", "r²SCAN relaxation, 126 runs (162 atoms): 130 to 880 s each on 16 vCPUs (AMD EPYC, Intel Xeon).", "HSE06 single point, 4 runs (162 atoms): 788 to 1,684 s each on 16 vCPUs (Intel Xeon)."]}